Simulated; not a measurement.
{"formula": "BaMn2As2", "space_group": "I4/mmm", "property": "sound speeds, the Debye temperature, and rough estimates of the thermal conductivity", "method": {"name": "Christoffel's equation for sound, starting from the crystal as relaxed in r²SCAN", "program": "VASP 6.6.1", "run_in": "r²SCAN", "by_quantity": ["Debye temperature, longitudinal speed of sound, transverse speed of sound: r²SCAN, from the elastic constants"], "in_general": "The elastic constants, from strained cells in the ground state's own method, give the speeds and the Debye temperature. Cahill's model gives the conductivity of a glass, and Slack's formula a rough one for the crystal, with no scattering calculated and the anharmonicity guessed from Poisson's ratio. In our test on 51 measured crystals, with r²SCAN's elastic constants, Slack's was typically off by a factor of 2.6, either way. The ground state's own program gives the stresses. Our own scripts fit the elastic constants to them, and apply the published formulas."}, "values": {"longitudinal_sound_speed_of_a_polycrystal_in_km/s": 4.02, "shear_sound_speed_of_a_polycrystal_in_km/s": 2.28, "Debye_mean_of_the_sound_speeds_in_km/s": 2.51, "highest_sound_speed_in_any_direction_in_km/s": 4.42, "lowest_sound_speed_in_any_direction_in_km/s": 2.02, "acoustic_impedance_of_a_polycrystal_in_MRayl": 22.6, "Debye_temperature_from_the_elastic_constants_in_K": 262, "least_lattice_thermal_conductivity_at_300_K_by_Cahill's_model_in_W/(m_K)": 0.55, "lattice_thermal_conductivity_at_300_K_by_Slack's_formula_in_W/(m_K)": 6.0}, "structure": {"cell": {"a": 4.167, "c": 13.478}, "sites": [["Ba", "2a", 0, 0, 0], ["Mn", "4d", 0, 0.5, 0.25], ["As", "4e", 0, 0, 0.3593]], "relaxed_in": "r²SCAN", "starting_structure": "a calculated one from the Materials Project"}, "notes_on_the_results": {"notes": ["Sound, from the elastic constants by VASP's r²SCAN: in a polycrystal 4.02 km/s lengthwise and 2.28 in shear, from a bulk modulus of 51.9 GPa, a shear modulus of 29.3 GPa and a density of 5.63 g/cm³. Its acoustic impedance is 22.6 MRayl.", "The three waves' speeds in km/s are 4.42, 2.37 and 2.02 along a; 3.85, 2.02 and 2.02 along c. Over all directions they range from 2.02 to 4.42.", "Debye temperature: 262 K, from a mean speed of 2.51 km/s, which is over the single crystal's directions and weights the slowest waves most.", "Cahill's model gives 0.55 W/(m K) at 300 K for the conductivity that its lattice would have as a glass, which is roughly the least that it could have.", "Slack's formula gives 6 W/(m K) at 300 K, for 5 atoms in the primitive cell and a Grüneisen parameter of 1.56, which is only guessed from Poisson's ratio, 0.26. No scattering of phonons was calculated."]}, "run_times": {"this_calculation": ["The learned potential PET-OMat, finite-difference Hessian to precondition DFT's relaxation, 5 runs (5 atoms): 7 to 9 s each on 4 vCPUs (Intel Xeon), summing to 40 s.", "VASP, r²SCAN relaxation in a fixed cell for the elastic constants, 5 runs (5 atoms, 512 k-points, spin-polarised): from 7.8 min (3 steps) to 43 min (7 steps) on 16 vCPUs, summing to 1.7 h.", "Together these used 27 vCPU-hours."]}}